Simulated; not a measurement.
{"formula": "RhTi2Se6", "space_group": "C2/m", "property": "electric field gradients and quadrupole couplings", "method": {"name": "r²SCAN+rVV10", "program": "dft", "known_error": "In our tests on 74 crystals, 83 quadrupole couplings of various elements lay typically 10% from the measured ones, and within 25% four times in five, though small ones can be far off."}, "notes": ["The gradients are for atoms at rest. Vzz is the tensor's principal value of largest size. A coupling is the size of eQVzz/h, for the isotope's tabulated quadrupole moment Q (Stone, IAEA, INDC(NDS)-0833, 2021). A site's number counts its element's sites in the structure's order."], "caution": "Some of these results are doubtful; see the notes after them.", "values": {"sites": {"Rh": {"Vzz_1e21_V_per_m2": 4.81, "asymmetry": 0.04}, "Ti": {"Vzz_1e21_V_per_m2": -3.64, "asymmetry": 0.32, "Vzz_axis": "at 45° to its shortest bond (to Se)", "isotope": "49Ti", "quadrupole_coupling_size_MHz": 21.7, "highest_NQR_line_MHz": 4.61}, "Se1": {"Vzz_1e21_V_per_m2": 22.9, "asymmetry": 0.36}, "Se2": {"Vzz_1e21_V_per_m2": -9.47, "asymmetry": 0.54}, "Se3": {"Vzz_1e21_V_per_m2": -22.5, "asymmetry": 0.1}}}, "structure": {"cell": {"a": 15.98, "b": 3.534, "c": 7.416, "beta": 111.19}, "sites": [["Rh", "2a", 0, 0, 0], ["Ti", "4i", 0.3428, 0, 0.6861], ["Se", "4i", 0.1674, 0, 0.0801], ["Se", "4i", 0.1665, 0, 0.5698], ["Se", "4i", 0.4944, 0, 0.2354]], "relaxed_in": "r²SCAN+rVV10", "starting_structure": "a calculated one from the Alexandria database"}, "ground_state": {"method": "r²SCAN+rVV10", "program": "dft", "energy_above_hull_meV_per_atom": 32, "magnetic_order": "none"}, "notes_on_the_results": {"notes": ["At Rh, Se1, Se2 and Se3, a coarser mesh of k-points may change the gradient by up to a quarter, or by 0.04 × 10²¹ V/m² where it is small."]}, "run_times": {"this_property": ["r²SCAN+rVV10 single point with electric field gradients, 2 runs (9 atoms): 26 s (1,080 k-points) and 48 s (2,112 k-points) on 16 vCPUs (AMD EPYC)."]}}